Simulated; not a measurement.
{"formula": "(NH4)6Sb4(SO4)3F12", "space_group": "P3", "property": "relaxed structure and ground state", "method": {"name": "RPBE", "program": "dft", "in_general": "The crystal is relaxed with density functional theory in a plane-wave PAW code, using RPBE, a GGA functional, with spin. DFT starts from a learned potential's guess (PET-MAD or PET-OMat) where that lies near the starting structure, and from the starting structure too where the guess goes far. A few collinear magnetic orders are tried wherever a moment survives, and the relaxation keeps the starting symmetry unless such an order lowers it. All this is at 0 K, for perfectly ordered crystals, without zero-point energy, spin–orbit coupling, a Hubbard U or long-range dispersion forces."}, "caution": "Some of these results are doubtful; see the notes after them.", "values": {"volume_Å3_per_atom": 12.76, "density_g_per_cm3": 2.37, "formation_energy_eV_per_atom": -1.128, "band_gap_eV": 4.15, "least_direct_gap_eV": 4.16, "magnetic_order": "none"}, "structure": {"cell": {"a": 18.47, "c": 7.906}, "sites": [["N", "3d", 0.0517, 0.2931, 0], ["N", "3d", 0.0851, 0.4748, 0.6546], ["N", "3d", 0.0993, 0.7236, 0.4735], ["N", "3d", 0.266, 0.209, 0.794], ["N", "3d", 0.3765, 0.1241, 0.3241], ["N", "3d", 0.4436, 0.3984, 0.1654], ["H", "3d", 0.0149, 0.5658, 0.1796], ["H", "3d", 0.0557, 0.2669, 0.1122], ["H", "3d", -0.001, 0.7851, 0.7591], ["H", "3d", 0.079, 0.2771, 0.9038], ["H", "3d", 0.0841, 0.4726, 0.5216], ["H", "3d", 0.0505, 0.6668, 0.5138], ["H", "3d", 0.0985, 0.5327, 0.6981], ["H", "3d", 0.0828, 0.3585, 0.0154], ["H", "3d", 0.1291, 0.4611, 0.7004], ["H", "3d", 0.0738, 0.7614, 0.4406], ["H", "3d", 0.1283, 0.7163, 0.3694], ["H", "3d", 0.142, 0.7504, 0.571], ["H", "3d", 0.2565, 0.1516, 0.7551], ["H", "3d", 0.2719, 0.214, 0.9258], ["H", "3d", 0.2813, 0.0101, 0.9703], ["H", "3d", 0.3194, 0.2557, 0.7336], ["H", "3d", 0.3145, 0.111, 0.3215], ["H", "3d", 0.3785, 0.0709, 0.3521], ["H", "3d", 0.387, 0.3441, 0.1502], ["H", "3d", 0.4098, 0.1695, 0.4167], ["H", "3d", 0.4018, 0.1449, 0.2059], ["H", "3d", 0.4051, -0.0259, 0.6951], ["H", "3d", 0.475, 0.392, 0.2701], ["H", "3d", 0.4816, 0.4114, 0.0609], ["Sb", "1a", 0, 0, -0.0156], ["Sb", "1b", "1/3", "2/3", 0.465], ["Sb", "1c", "2/3", "1/3", 0.3168], ["Sb", "3d", 0.0328, 0.1665, 0.5172], ["Sb", "3d", 0.2021, 0.7028, 0.9486], ["Sb", "3d", 0.5011, 0.1741, 0.8336], ["S", "3d", 0.1374, 0.5101, 0.2028], ["S", "3d", 0.1971, 0.1645, 0.2448], ["S", "3d", 0.4837, 0.3313, 0.5901], ["O", "3d", 0.0152, 0.8136, 0.4086], ["O", "3d", 0.0175, 0.8775, 0.135], ["O", "3d", 0.0642, 0.4506, 0.3068], ["O", "3d", 0.1379, 0.4707, 0.035], ["O", "3d", 0.1297, 0.5876, 0.17], ["O", "3d", 0.2048, 0.0884, 0.2884], ["O", "3d", 0.2182, 0.5347, 0.2915], ["O", "3d", 0.2759, 0.2272, 0.1576], ["O", "3d", 0.4053, 0.3364, 0.6006], ["O", "3d", 0.4597, 0.2392, 0.5886], ["O", "3d", 0.5377, 0.3702, 0.7434], ["O", "3d", 0.5307, 0.3722, 0.4309], ["F", "3d", 0.0658, 0.2662, 0.3754], ["F", "3d", 0.0966, 0.6256, 0.8278], ["F", "3d", 0.0945, 0.0196, 0.8297], ["F", "3d", 0.1161, 0.2394, 0.6954], ["F", "3d", 0.1411, 0.7433, 0.0863], ["F", "3d", 0.213, 0.4279, 0.7652], ["F", "3d", 0.2388, 0.6491, 0.6193], ["F", "3d", 0.2391, 0.0478, 0.6355], ["F", "3d", 0.39, 0.1446, 0.9479], ["F", "3d", 0.4368, 0.0821, 0.6706], ["F", "3d", 0.4963, 0.086, -0.0119], ["F", "3d", 0.5696, 0.2619, 0.1732]], "relaxed_in": "RPBE", "starting_structure": "one from the Crystallography Open Database (Waskowska and Lis, Acta Crystallographica C (39,1983-), 1988), to which we added H by geometry, and in which we moved one misplaced Sb site", "before_relaxation": {"space_group": "P3", "cell": {"a": 17.07, "c": 7.515}, "sites": [["N", "3d", 0.0291, 0.2685, 0], ["N", "3d", 0.0606, 0.4868, 0.6887], ["N", "3d", 0.131, 0.7407, 0.4645], ["N", "3d", 0.2683, 0.2304, 0.7914], ["N", "3d", 0.3896, 0.12, 0.3543], ["N", "3d", 0.4556, 0.3905, 0.1487], ["H", "3d", 0.0015, 0.5717, 0.1552], ["H", "3d", 0.0134, 0.2389, 0.1181], ["H", "3d", 0.0231, 0.7862, 0.7935], ["H", "3d", 0.0321, 0.2271, 0.9116], ["H", "3d", 0.0649, 0.4764, 0.5604], ["H", "3d", 0.0701, 0.6901, 0.4951], ["H", "3d", 0.0831, 0.5519, 0.7094], ["H", "3d", 0.0885, 0.3248, 0.0068], ["H", "3d", 0.0976, 0.4678, 0.7576], ["H", "3d", 0.1286, 0.7973, 0.4541], ["H", "3d", 0.1507, 0.7278, 0.3498], ["H", "3d", 0.1744, 0.7477, 0.559], ["H", "3d", 0.2539, 0.1733, 0.7308], ["H", "3d", 0.288, 0.2295, 0.9149], ["H", "3d", 0.3011, 0.0178, 0.9634], ["H", "3d", 0.3174, 0.2821, 0.7264], ["H", "3d", 0.3272, 0.1076, 0.3327], ["H", "3d", 0.391, 0.0629, 0.3463], ["H", "3d", 0.4074, 0.3271, 0.1287], ["H", "3d", 0.4094, 0.1465, 0.4744], ["H", "3d", 0.4307, 0.1632, 0.2639], ["H", "3d", 0.4545, 0.0033, 0.7273], ["H", "3d", 0.4872, 0.3947, 0.2617], ["H", "3d", 0.4993, 0.4105, 0.0491], ["Sb", "1a", 0, 0, 0.0077], ["Sb", "1b", "1/3", "2/3", 0.4666], ["Sb", "1c", "2/3", "1/3", 0.3711], ["Sb", "3d", 0.0239, 0.1556, 0.514], ["Sb", "3d", 0.2175, 0.7233, 0.9621], ["Sb", "3d", 0.5045, 0.199, 0.8701], ["S", "3d", 0.1272, 0.5138, 0.2346], ["S", "3d", 0.1971, 0.1687, 0.2434], ["S", "3d", 0.4978, 0.3628, 0.6027], ["O", "3d", 0.0105, 0.8224, 0.4264], ["O", "3d", 0.0339, 0.8732, 0.1232], ["O", "3d", 0.0396, 0.4502, 0.3115], ["O", "3d", 0.1317, 0.4834, 0.0532], ["O", "3d", 0.1349, 0.6034, 0.2238], ["O", "3d", 0.1972, 0.0808, 0.2483], ["O", "3d", 0.2011, 0.5183, 0.3431], ["O", "3d", 0.2824, 0.2392, 0.1832], ["O", "3d", 0.4187, 0.3699, 0.5562], ["O", "3d", 0.4739, 0.2661, 0.6073], ["O", "3d", 0.5281, 0.4014, 0.783], ["O", "3d", 0.5714, 0.4124, 0.4723], ["F", "3d", 0.063, 0.2652, 0.3803], ["F", "3d", 0.0971, 0.6531, 0.8515], ["F", "3d", 0.1016, 0.0297, 0.8492], ["F", "3d", 0.1081, 0.2343, 0.6973], ["F", "3d", 0.163, 0.7776, 0.0988], ["F", "3d", 0.189, 0.4282, 0.776], ["F", "3d", 0.2374, 0.6546, 0.6256], ["F", "3d", 0.2452, 0.0628, 0.6238], ["F", "3d", 0.4, 0.2003, 0.9679], ["F", "3d", 0.4201, 0.0981, 0.7242], ["F", "3d", 0.4756, 0.1054, 0.0465], ["F", "3d", 0.5625, 0.282, 0.2136]]}}, "notes_on_the_results": {"notes": ["Relaxed (NH₄)₆Sb₄(SO₄)₃F₁₂: space group P3, 183 atoms in the primitive cell, 12.76 Å³ per atom, 2.37 g/cm³", "Neighbours: N1, N2, N3, N4, N5 and N6 have 4 H at 1.03 to 1.05 Å. H1, H8, H10, H14, H16, H17, H20 and H23 have 1 N at 1.04 to 1.05 Å, and face 1 O at 1.78 to 1.95 Å (N–H···O 170 to 178°). H2, H3, H4, H7, H13 and H21 have 1 N at 1.03 Å, and face 1 F at 2.01 to 2.16 Å (N–H···F 151 to 173°). H5 has 1 N at 1.05 Å, and faces 1 O at 1.74 Å (N–H···O 169°). H6 and H19 have 1 N at 1.03 Å, and face 1 O at 2.04 to 2.11 Å (N–H···O 151 to 171°). H9, H12, H22 and H24 have 1 N at 1.03 to 1.04 Å, and face 1 F at 1.79 to 2.00 Å (N–H···F 136 to 174°). H11 and H15 have 1 N at 1.03 Å, and face 1 F at 2.28 to 2.29 Å (N–H···F 140 to 167°). H18 has 1 N at 1.03 Å, and faces 1 O at 2.60 Å (N–H···O 160°). Sb1 and Sb2 have 3 F at 2.01 to 2.02 Å and 3 O at 2.68 to 2.72 Å [SbF₃ trigonal pyramid]. Sb3 has 3 F at 1.97 Å [SbF₃ trigonal pyramid]. Sb4, Sb5 and Sb6 have 3 F at 1.96 to 2.05 Å and 2 O at 2.54 to 2.80 Å [more O from 3.30 Å]. S1, S2 and S3 have 4 O at 1.49 to 1.53 Å. O1, O2, O4, O5, O6, O7, O10 and O11 have 1 S at 1.49 to 1.53 Å and 1 Sb at 2.54 to 2.80 Å (S–O–Sb 112 to 141°). O3, O8, O9 and O12 have 1 S at 1.49 to 1.50 Å. F1, F2, F3, F4, F5, F7, F8, F9 and F12 have 1 Sb at 1.96 to 2.05 Å. F6, F10 and F11 have 1 H at 1.79 to 1.95 Å on another atom and 1 Sb at 1.99 to 2.05 Å.", "The strongest bonds, judged by their lengths, form separate groups or atoms of several kinds, and the shortest contact between those is H–O at 1.74 Å. Between atoms other than H it is Sb–O at 2.66 Å.", "DFT ends in this structure from the starting structure. From a learned potential's guess it ends with 180 of the 183 atoms over 0.15 Å from their places here, by up to 1.93 Å for H, in a cell that is strained by up to 2%. That is 44 meV higher for all 183 atoms together.", "Formation energy: −1.128 eV per atom, from N₂ molecules, H₂ molecules, rhombohedral Sb (space group R-3m), orthorhombic S₈ (space group Fddd), O₂ molecules and F₂ molecules.", "Magnetism: no moments survive from a start with parallel spins.", "Band gap (RPBE): 4.15 eV, indirect, from Γ to a point near k = (0, 0, 0.22). At their nearest, the two edges' k-points lie 0.18 Å⁻¹ apart. The least direct gap is 4.16 eV, at a point near k = (0, 0, 0.2). Here k is in the reciprocal axes of the conventional cell."], "on_the_method": {"caveats": ["Its layers, chains or molecules are all but unbound in this functional, so its volume probably depends on where the relaxation stopped."]}}, "run_times": {"this_calculation": ["The learned potential PET-MAD, first guess at the structure, which DFT may not use (183 atoms): 2.9 min on 4 vCPUs (Intel Xeon).", "RPBE single point, 2 runs (183 atoms, 9 k-points, spin-polarised): 67 to 95 s each on 16 vCPUs (AMD EPYC).", "RPBE relaxation, 7 runs (183 atoms): from 26 s (3 k-points, 2 steps) to 5.8 min (9 k-points, 14 steps) on 16 vCPUs, summing to 17 min.", "RPBE single point with band energies, 4 runs (183 atoms, 9 k-points): from 59 s (bands at 7 k-points) to 3.4 min (bands at 29 k-points) on 16 vCPUs, summing to 8.3 min.", "Together these used 7.6 vCPU-hours."]}}